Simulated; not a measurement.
{"formula": "NdCrTeO6", "space_group": "P-31c", "property": "Bader charges", "method": {"name": "r²SCAN+U (U = 1 eV on Cr), with Bader's analysis of the density", "program": "our DFT code", "known_error": "In our tests on ten compounds of lanthanides with 4f in the core, our DFT code's charge on the lanthanide was 0.03 to 0.08 e higher than VASP's, and no other element's differed by more."}, "notes": ["A Bader charge is not an oxidation state: in a salt it's usually smaller, and in an alloy it also counts how the atoms share the space.", "Our own script averages the atoms' charges, and gives any maximum of the density on a bond between two like atoms of a non-metal or metalloid to those atoms.", "The values leave out spin–orbit coupling.", "The remaining notes are on the crystal's structure and ground state.", "Nd is calculated as trivalent, with its 4f electrons held in the core, so their moment and levels are left out. Its PAW file is pslibrary's, regenerated with an added f projector that was set by agreement with VASP.", "In our tests on oxides, the gap in r²SCAN with a U missed measured ones by 0.5 eV on average, and was about as often too wide as too narrow.", "The ground state's values with spin–orbit coupling are our DFT code's without it, plus the changes that VASP finds in r²SCAN+U, since our DFT code can't add it with our PAW files that hold 4f electrons in the core.", "r²SCAN+U can choose the wrong magnetic order, or give one to a crystal that really has none."], "values": {"mean_charges_e": {"Nd": 2.36, "Cr": 1.89, "Te": 3.43, "O": -1.28}, "mean_basin_volumes_Å3": {"Nd": 17.2, "Cr": 7.7, "Te": 8.4, "O": 14.0}}, "structure": {"cell": {"a": 5.159, "c": 10.19}, "sites": [["Nd", "2b", 0, 0, 0], ["Cr", "2c", "1/3", "2/3", 0.25], ["Te", "2d", "2/3", "1/3", 0.25], ["O", "12i", 0.009, 0.373, 0.6443]], "relaxed_in": "r²SCAN+U (U = 1 eV on Cr)", "starting_structure": "a calculated one from the Materials Project"}, "ground_state": {"method": "r²SCAN+U", "program": "our DFT code", "energy_above_hull_meV_per_atom": 0, "magnetic_order_without_4f_moments": "antiferromagnetic"}, "run_times": {"this_property": ["Our DFT code, r²SCAN+U single point with Bader charges (36 atoms, 128 k-points, spin-polarised): 2.0 min on 16 vCPUs (Intel Xeon)."]}}